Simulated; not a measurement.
{"fragment": "SiH4", "formula": "SiH4", "covered_by": "F*, 14 in the cell, or 14.4 a nm²", "face": "CsCl-type RuSi(110)", "about": "Part of a network of reactions for the thermal atomic layer deposition of RuSi on itself. The slab was cut from the crystal at rev-vdW-DF2's lattice (a = 2.931 Å), and is 6.3 Å thick, with its lowest 50% of atoms held and Ru and Si outermost. In rev-vdW-DF2 it had the lowest surface energy of 8 endings of 5 low-index faces that aren't polar, each in its smallest cell, at chemical potentials midway between those of the film's equilibria with its two neighbouring solids. In rev-vdW-DF2's tests of this slab with Cl, CO and an adatom, a finer k-mesh than the energies' moved an energy of adsorption by up to 0.03 eV (1.5%), a wider cell (where the site was the same) by 0.02 eV (1.1%), and more held layers by 0.04 eV (2.2%), where the percentages are of those energies' mean size. The film is taken to be this form of the crystal, though it may grow in another, or be amorphous.", "method": "Plane-wave PAW DFT in our DFT code. rev-vdW-DF2 made the structures and vibrations, from starts that learned potentials proposed, and r²SCAN+rVV10, optB88-vdW and RPBE are single points on those structures. optB88-vdW is close kin to rev-vdW-DF2, so their agreement shows little. RPBE has no dispersion, so it binds large fragments too weakly, to the slab and to each other. A star marks what is adsorbed. Energies are electronic, with no zero-point energy unless they say so. PET-MAD ran with D3 dispersion. The slab is Ru32Si32, with its lowest 32 atoms held, in a cell of 0.97 nm² by 25 Å, with a dipole correction. Its k-mesh is 2×2 shifted for structures and 3×3 for energies, which are extrapolated from a Gaussian smearing of 0.2 eV. Each energy had a search for lower electronic states. rev-vdW-DF2's also tested for a magnet, and the other methods have spin only where it found one. In a bond or a structure the slab's atoms are marked (s) and the layer's (l), and z is from the slab's highest atom under the layer alone. Atoms count as bonded within 1.22 times the sum of their covalent radii plus 0.1 Å, and hollows of different stacking aren't told apart. Wavenumbers are with the slab held still, so by the reduced mass the stretch of a bond to one of its atoms is too low, by up to about half where that atom is much the lighter. The layer is held still too, so the stretch of a heavy atom's bond to one of its light atoms can be several times too low. The layer's copies are spectators, and whatever the equation names is added to them. Every structure has that same count, which stay whole on the slab but are arranged anew, and its energy is taken against the layer alone, as its own search arranged it, which needn't be the lowest way. What is added can squeeze the spectators into the rest of a small cell, which can cost more than on a wide face at this coverage. Only a metal atom that is added, bare or in a complex, may bond to spectators, and not if one of its ligands is their like. Any other bond to one counts as another species, and so as another step. Whether such a layer would form, or last at a process's temperature, isn't tested here.", "the_layer_alone_in_rev-vdW-DF2": {"copies_by_their_bonds": {"F to 1 Si": 8, "F to 1 Ru and 1 Si": 6}, "it_rebuilds_the_face": "It moves atoms of the slab by up to about 1.8 Å."}, "known_errors": ["Against 9 binding energies of H, O and small molecules on Ru, Rh and Ir, derived from measurements, the mean absolute error was 0.33 eV (29% of the mean size) in rev-vdW-DF2, 0.49 (43%) in r²SCAN+rVV10, 0.33 (29%) in optB88-vdW and 0.29 (25%) in RPBE. In rev-vdW-DF2, all of them were too strong. RPBE's error is mostly that of NH₃ and two alkanes, which it binds too weakly or not at all. In rev-vdW-DF2, 7 differences between them of over 0.2 eV (0.61 on average) were 25% off, and 100% had the right sign. So rev-vdW-DF2 missed our pass mark (0.2 eV and 25%, with differences under 50% off and 85% right in sign). Trends between faces are barely tested. No measured case had a halogen, a precursor or a large ligand, or was on Mo or a compound.", "That check is of clean faces. Among spectators only two values were checked, water's binding among O on Ru and CO's barrier to burning among O on Rh (with 0.44 of a layer, against the measured 0.5), and the mean absolute error was 0.18 eV (20% of the mean size) in rev-vdW-DF2, 0.33 (37%) in r²SCAN+rVV10, 0.18 (21%) in optB88-vdW and 0.27 (30%) in RPBE. These are too few for a pass.", "A lower arrangement may exist. A fragment that is no step's reactant has seldom had such a start.", "Of 161 random states and tops on covered faces, a search twice as long from another seed found one lower by over 0.1 eV for 29 (18%), by 1.12 eV at most, and only a higher one for 25. It found one for 1 of the 2 that had none.", "In 14 random cases with no spin in the narrower cells, VASP's r²SCAN+rVV10 gave the saddles' heights over their two ends within 0.008 eV of this program's on average (1.0% of their mean size), and 0.04 eV at worst."], "search": "The learned potential PET-MAD relaxed 112 starts, and then 128 changes to the lowest. The starts brought the free molecule down onto the layer or into a hole in it, or took its poses from the clean face, so a lower form may lie behind a barrier. Some were set aside, as one of the slab's atoms left its site (26 starts); it broke up (10 starts); it bonded to a spectator (1 start). Another learned potential relaxed the lowest again. DFT relaxed 7 of the proposed structures.", "reaction": "SiH4(g) → SiH4*", "its_energy_eV": {"covered": {"rev-vdW-DF2": -0.17, "r²SCAN+rVV10": -0.18, "optB88-vdW": -0.24, "RPBE": 0.07, "range": "0.31 eV, 188% of their mean size (0.07 eV without RPBE)", "signs": "differ, but only by RPBE's"}, "clean": {"rev-vdW-DF2": -1.57, "r²SCAN+rVV10": -1.78, "optB88-vdW": -1.37, "RPBE": -0.94}}, "in_rev-vdW-DF2": {"bonded": "it lies clear of the slab", "bonded_on_the_clean_face": "Si to 2 Ru; H to 1 Ru (×2)", "bonds_to_the_slab_Å": "none, and the nearest contact is 3.56 Å", "own_bonds_Å": {"Si1–H2": 1.49, "Si1–H3": 1.49, "Si1–H4": 1.49, "Si1–H5": 1.49}, "bader_charge_e": 0.03, "bader_charges_e": {"Si1": 2.63, "H2": -0.65, "H3": -0.65, "H4": -0.66, "H5": -0.65}, "work_function_eV": {"the_layer_alone": 6.98, "with_it": 6.94}, "wavenumbers_cm-1": "30 39 60 88 126 132 882 886 890 947 952 2174 2176 2182 2188", "to_the_nearest_spectators_Å": ["H2–F(l) 2.91", "H3–F(l) 3.06", "H2–F(l) 3.08"], "structure_Å": "Si1 0.00 0.00 3.56; H2 0.05 -1.22 2.71; H3 0.67 1.12 2.85; H4 0.72 -0.26 4.84; H5 -1.42 0.35 3.84; F(l) 0.78 -1.99 0.00; F(l) -0.54 3.10 0.84; F(l) -2.35 -2.47 1.26"}, "notes": ["SiH4* is bound differently on the clean face (Si to 2 Ru; H to 1 Ru (×2)), so the two faces' values are of unlike states."], "doubts": ["Some of these results are doubtful; see the notes after them."], "notes_on_the_results": {"doubts": ["SiH4*, with the layer, moves an atom of the slab by about 1.76 Å, so it doesn't simply lie on the face as that was cut.", "In rev-vdW-DF2 6 of 7 starts of SiH4* didn't stay as they were. The lowest of those became SiH3* + H*, 3.48 eV below the given state, which may be short-lived.", "On PET-MAD 25 of 112 starts of SiH4* broke up, so it may split where it reaches the slab, as most of those starts put it in a ready hole in the layer. Its state is only the lowest that stayed whole.", "In rev-vdW-DF2 1 of 2 starts of SiH4* on the clean face didn't stay as they were. The lowest of those became SiH3* + H*, 0.78 eV above the given state, which may be short-lived.", "On PET-MAD 7 of 32 starts of SiH4* on the clean face broke up, so it may split as it lands. Its state is only the lowest that stayed whole.", "The layer itself may not last. In rev-vdW-DF2 a structure of it in which one of the slab's atoms left its site lay 0.85 eV lower, and was set aside."]}, "run_times": ["a search for a fragment's layers with the learned potential PET-MAD (84 atoms): 1,757 s on 16 vCPUs (AMD EPYC).", "anneals by molecular dynamics, and relaxations with a learned potential, and not DFT (78 atoms): 114 s on one shared H100.", "relaxations with a learned potential, and not DFT, 2 runs (78 to 83 atoms): 1 to 2 s each on one shared H100.", "rev-vdW-DF2 relaxation of a slab in our DFT code, 11 runs (78 to 83 atoms): 73 to 454 s each on 16 vCPUs (AMD EPYC, Intel Xeon).", "rev-vdW-DF2 single point on a slab in our DFT code, with a search for lower electronic states, 4 runs (78 to 83 atoms): 18 to 235 s each on 16 vCPUs (AMD EPYC).", "a search for a fragment's poses with the learned potential PET-MAD (69 atoms): 266 s on 16 vCPUs (AMD EPYC).", "a search for a fragment's poses among spectators with the learned potential PET-MAD (83 atoms): 1,571 s on 16 vCPUs (Intel Xeon).", "r²SCAN+rVV10 single point on a slab in our DFT code, with a search for lower electronic states, 2 runs (78 to 83 atoms): 109 to 154 s each on 16 vCPUs (AMD EPYC, Intel Xeon).", "optB88-vdW single point on a slab in our DFT code, with a search for lower electronic states, 2 runs (78 to 83 atoms): 41 to 82 s each on 16 vCPUs (AMD EPYC, Intel Xeon).", "RPBE single point on a slab in our DFT code, with a search for lower electronic states, 2 runs (78 to 83 atoms): 33 to 70 s each on 16 vCPUs (AMD EPYC, Intel Xeon).", "rev-vdW-DF2 force constants of an adsorbate by finite differences in our DFT code (83 atoms): 283 s on 16 vCPUs (AMD EPYC).", "rev-vdW-DF2 relaxation with a molecule's height held in our DFT code, with the learned potential PET-MAD choosing the steps (83 atoms): 304 s on 16 vCPUs (AMD EPYC)."]}